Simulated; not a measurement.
{"formula": "LaGa", "space_group": "Cmcm", "property": "orbital make-up of the electronic states", "method": {"name": "r²SCAN, with Löwdin's projections of the states", "program": "our DFT code", "known_error": "In our tests on 61 crystals, our DFT code and VASP agreed within 0.05 eV on a centre and 1 point on a share nine times in ten, but another choice of orbitals often changes a share by 10 to 60% of itself, and typically moves a centre by 0.1 eV, or by 0.3 for an early metal's d and 0.7 for a metal's p."}, "notes": ["Our DFT code projects the states on free atoms' orbitals, made orthogonal by Löwdin's method, and our own script averages over energy, so counts and shares are approximate.", "A shell's centre is the mean energy of the middle 80% of its filled states, over all its element's atoms, and its marks are the means around their 10% and 90% points. Its count includes its share of the bonds, so a formally empty shell has one too.", "Energies are from the Fermi level, and states are counted down to −12 eV, or −17 for La 5d, Ga 4s and Ga 4p. A shell may have gaps between its marks, so its centre is a mean and needn't be a level. Weight in a distant band can pull a mark far out, and the centre too.", "Densities of states are of both spins, and are converged to about 5%, except beside narrow peaks and in dips. Those at the Fermi level are averaged over about 0.1 eV, so beside a steep edge they take in its tail.", "The rest of the states lies in shells that aren't named, such as most elements' outer s, or in no orbital, as between the atoms. Most metals' empty p shells aren't projected on, so their neighbours' counts and shares take in part of that weight.", "The d shell of La is wide enough to take in part of the neighbours' states, so its weight in the filled states and at the Fermi level can be too high.", "The f shell of La is empty in the free atom, so its count is mixed in from other states, and its weight in the filled states and at the Fermi level depends much on the projection."], "caution": "The crystal's structure or ground state is in some doubt; see the notes after the results.", "structure": {"cell": {"a": 4.599, "b": 11.482, "c": 4.249}, "sites": [["La", "4c", 0, 0.1389, 0.25], ["Ga", "4c", 0, 0.4328, 0.25]], "relaxed_in": "r²SCAN", "starting_structure": "a calculated one from the Materials Project"}, "values": {"filled_shells": {"La 5d": {"electrons_per_atom": 2.0, "centre_eV": -1.44, "lower_mark_eV": -5.4, "upper_mark_eV": -0.3}, "La 4f": {"electrons_per_atom": 0.1, "centre_eV": -0.97, "lower_mark_eV": -3.7, "upper_mark_eV": -0.2}, "Ga 4s": {"electrons_per_atom": 1.1, "centre_eV": -5.89, "lower_mark_eV": -7.6, "upper_mark_eV": -3.3}, "Ga 4p": {"electrons_per_atom": 2.2, "centre_eV": -1.52, "lower_mark_eV": -5.1, "upper_mark_eV": -0.4}}, "states_at_the_fermi_level_per_eV_per_atom": 0.65, "mean_states_per_eV_per_atom_in_ranges_from_the_fermi_level": {"−1.5 to 0 eV": 0.98, "−0.3 to 0 eV": 0.57, "0 to 0.3 eV": 0.97, "0 to 1.5 eV": 0.79}, "shares_at_the_fermi_level_percent": {"La 5d": 64, "Ga 4p": 24, "La 4f": 4, "Ga 4s": 1, "the rest": 7}, "states_at_the_fermi_level_per_eV_per_atom_of_its_element": {"La 5d": 0.83, "La 4f": 0.054, "Ga 4s": 0.018, "Ga 4p": 0.31}}, "ground_state": {"method": "r²SCAN", "program": "our DFT code", "energy_above_hull_meV_per_atom": 0, "magnetic_order": "ferromagnetic", "kind_of_order_is_decided_in_this_method": false}, "notes_on_the_results": {"notes": ["Within 1.5 eV of the Fermi level the density of states, per eV and atom and averaged over about 0.1 eV, is highest (1.46) at −0.45 eV. It stays above half of that from −0.97 to −0.23 eV. Within 1.5 eV of the Fermi level it is lowest (0.52) at −0.10 eV.", "The remaining notes are on the crystal's structure and ground state.", "Learned potentials relaxed some other structures of this formula and put them higher, and DFT didn't calculate them, so one may still be lower.", "DFT often gives a metal weak moments that the real one lacks, so this one's may not be real."]}, "run_times": {"this_property": ["Our DFT code, r²SCAN single point with density of states (4 atoms, 576 k-points, 3,600-point k-mesh for the density of states, spin-polarised): 19 s on 16 vCPUs (AMD EPYC)."]}}